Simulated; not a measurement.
{"material": "amorphous SiO₂/largely crystalline HfO₂ with an oxide layer of 75% Li and 25% Mo", "family": "dipole layers between amorphous silica and largely crystalline hafnia", "design": {"dopant": "Mo", "codopant": "Li", "share": 75}, "added_cations_1e14_per_cm2": {"Li": 5.44, "Mo": 1.81}, "method": "Learned potentials made this structure. NEP89 quenched the two films, and PET-MAD relaxed them, and then, with every mass set to 25 u, melted the middle of the stack at 5000 K, held it at 3200 K for 4.5 ps, cooled it to 1400 K in 9 ps and then to 100 K, and relaxed it. r²SCAN at 500 eV (PAW, Γ point, dipole correction) then relaxed it for up to 12 steps, towards 0.12 eV/Å. Atoms tagged 0 stayed where the potentials put them, and those tagged 2 moved as one body. The undoped stacks' and crystalline oxides' values were calculated beforehand in the DFT code, with the same PAW files. A threshold shift is the vacuum step of a blank, which is the same stack with a layer of HfO₂, less this stack's.", "check_against_measurements": "This method missed its check: for six elements, differences between mean shifts were 0.32 V off, where 0.25 was allowed and predicting no change gives 0.44. That supports a large change's direction, and not its size. The other quantities are unchecked. No measured shift was compared for Li. No measured shift was compared for Mo.", "limits": "There is no silicon channel, gate metal or fixed charge, and the layer was put at the interface by hand. The potentials have no explicit long-range electrostatics. PET-MAD's energies favour large dipoles more than r²SCAN's do, so it probably exaggerates differences between layers. The slab's free faces can set its gap. The melt's height is fixed by an assumed volume for each oxide, which the added thickness mostly repeats.", "note": "This is one small glass. Its step scatters from glass to glass by 0.6 to 1.2 V, depending on the layer, so only the mean of many is a prediction. A state's shares are as the DFT code divides it among the atoms, and another division would give other shares.", "zero_of_the_shifts": "The blank only adds HfO₂ to HfO₂, which should shift nothing, yet its vacuum step lies 0.26 ± 0.05 V from that of the stack with no layer, for an unknown cause. So the zero of these shifts is unsure by about that much, and those from the blank were mostly more negative than the measured ones.", "threshold_shift_of_all_cells_V": {"mean": -0.818, "standard_error": 0.082, "cells": 128, "mean_from_the_stack_with_no_layer": -0.553}, "r2SCAN": {"vacuum_step_hafnia_less_silica_eV": -1.165, "slab_gap_eV": 2.799, "highest_filled_state_shares": {"O": 0.93, "Si": 0.04, "Hf": 0.01, "Li": 0.03, "Mo": 0.0}, "lowest_empty_state_shares": {"O": 0.41, "Si": 0.01, "Hf": 0.04, "Li": 0.01, "Mo": 0.54}, "threshold_shift_V": -0.427, "largest_force_left_eV_per_angstrom": 0.098, "dopants": {"Li": {"effective_coordination_number": 3.24, "oxygen_bond_angstrom": 1.964, "share_of_its_oxygens_on_Si": 0.29, "share_of_its_oxygens_on_Hf": 0.76}, "Mo": {"effective_coordination_number": 3.7, "oxygen_bond_angstrom": 1.763, "share_of_its_oxygens_on_Si": 0.12, "share_of_its_oxygens_on_Hf": 0.5}}, "Si_O_Si_bridges": 45, "oxygens_on_one_Si": 6, "O_O_bonds": 0}, "structure_from_the_learned_potentials": {"cell_angstrom": [10.5, 10.5, 28.0], "elements": "O O O Si O Si O Si O O O Si Si O Si O Si O O Si O O O Si Si O O O Si Si O Si O Si O Si O Si O Si O O Si O Si O O O O Si O O O O O O O O O O Si O Si O Si O O O O O Si O O O O O Hf O Hf Hf Hf Hf O O O O Hf O O Hf O O Hf O O Hf O O Hf O O O Hf O O O O Hf O Hf Hf O O O Hf O Hf O Hf O Hf O O Hf O O O O O O O O O O Hf Hf O Hf O Hf O O Hf O Li O O O Mo O Li O Li Li Li O Li O O Mo O", "tags": "00010110010111000001011011011100011010101001101101001010110000110101000111112111221121212222221222112111212122122211121211122221211211212212211211111111111111111", "positions_angstrom": [[5.747, 2.725, 7.464], [1.735, 3.892, 5.495], [0.318, 4.396, 7.642], [6.507, 2.828, 8.878], [6.294, 5.914, 7.324], [4.922, 1.961, 11.344], [2.102, 3.876, 9.656], [0.259, 4.372, 6.014], [9.318, 0.576, 5.233], [8.824, 7.476, 11.582], [5.131, 6.697, 5.228], [10.379, 7.835, 11.508], [0.933, 4.827, 9.066], [1.303, 3.908, 12.104], [8.843, 1.992, 5.894], [10.344, 5.91, 5.611], [7.461, 5.685, 8.426], [9.013, 8.357, 5.873], [1.593, 8.544, 7.597], [6.241, 9.605, 10.784], [6.5, 4.325, 5.273], [5.687, 9.005, 9.405], [7.306, 10.011, 18.217], [5.953, 2.95, 5.875], [1.611, 7.904, 9.074], [6.324, 8.291, 11.756], [3.918, 0.04, 8.46], [10.243, 4.885, 10.196], [0.13, 4.959, 11.796], [4.224, 8.962, 8.766], [9.634, 3.344, 5.404], [9.035, 6.769, 6.075], [1.346, 0.962, 8.266], [2.694, 3.808, 11.21], [5.742, 2.361, 12.696], [6.416, 5.857, 5.694], [0.409, 8.365, 10.071], [2.049, 9.017, 6.115], [7.378, 1.523, 9.208], [10.226, 0.905, 8.297], [7.172, 6.525, 9.779], [4.352, 7.884, 7.567], [3.193, 3.701, 6.223], [1.572, 6.314, 8.914], [7.281, 6.996, 11.326], [0.735, 9.336, 5.257], [3.037, 8.374, 9.751], [6.811, 5.828, 12.304], [9.304, 1.963, 7.463], [7.206, 1.723, 13.13], [8.743, 6.346, 7.648], [9.842, 10.011, 7.57], [3.745, 7.296, 13.336], [4.4, 3.028, 5.31], [7.799, 10.02, 10.684], [3.531, 5.275, 6.704], [5.443, 2.863, 10.089], [3.353, 2.307, 11.451], [7.236, 1.981, 5.558], [2.794, 10.474, 6.222], [9.833, 9.723, 5.97], [7.792, 6.409, 5.12], [8.324, 1.023, 10.418], [8.151, 1.874, 11.776], [3.943, 6.858, 6.33], [9.832, 1.002, 9.862], [7.516, 4.09, 8.743], [2.734, 3.392, 14.5], [2.828, 7.73, 5.517], [3.059, 2.506, 7.345], [2.815, 0.906, 7.575], [5.274, 0.342, 11.228], [2.224, 2.638, 19.161], [3.689, 8.064, 17.202], [0.76, 6.522, 11.945], [0.244, 9.003, 12.611], [0.439, 5.598, 22.45], [10.488, 0.825, 14.372], [7.532, 7.825, 18.674], [0.382, 2.18, 18.473], [2.19, 8.262, 21.345], [7.438, 5.598, 22.45], [6.969, 3.701, 17.209], [0.719, 0.362, 17.923], [7.44, 6.851, 20.866], [9.049, 2.685, 19.259], [9.188, 8.262, 21.348], [5.144, 5.543, 18.023], [7.437, 4.127, 21.062], [5.686, 3.011, 21.352], [0.438, 9.377, 21.062], [9.187, 4.45, 22.877], [7.44, 0.346, 22.456], [7.436, 1.6, 20.874], [7.736, 2.827, 14.215], [0.439, 0.345, 22.456], [5.693, 9.699, 22.877], [2.188, 4.448, 22.88], [7.694, 4.767, 13.792], [2.272, 5.61, 18.679], [7.441, 9.379, 21.059], [8.962, 2.02, 16.985], [0.505, 6.57, 18.761], [7.881, 5.908, 18.097], [5.683, 1.643, 22.828], [5.889, 5.22, 14.755], [2.187, 6.891, 22.817], [3.821, 6.761, 18.784], [5.688, 6.894, 22.82], [3.937, 5.598, 22.448], [3.397, 7.832, 15.075], [3.935, 4.125, 21.06], [9.186, 9.697, 22.88], [9.19, 1.641, 22.828], [4.038, 1.875, 18.607], [0.712, 7.73, 17.179], [5.365, 9.553, 17.235], [2.186, 1.638, 22.831], [8.922, 4.12, 17.088], [5.686, 4.453, 22.874], [1.849, 9.267, 17.641], [6.61, 7.81, 16.803], [5.558, 8.208, 19.199], [2.186, 3.008, 21.355], [0.438, 6.85, 20.865], [3.939, 6.851, 20.864], [2.191, 9.696, 22.875], [2.788, 5.807, 15.778], [9.191, 6.892, 22.822], [9.388, 8.025, 19.263], [9.42, 9.004, 15.189], [0.438, 1.598, 20.873], [3.618, 10.483, 18.072], [5.694, 1.149, 17.212], [9.186, 3.01, 21.354], [6.464, 5.783, 16.562], [3.935, 1.599, 20.873], [5.691, 8.262, 21.346], [5.774, 2.68, 19.276], [3.941, 0.346, 22.455], [3.943, 9.378, 21.061], [4.854, 9.231, 15.293], [7.406, 1.546, 18.399], [0.438, 4.125, 21.063], [2.904, 6.668, 11.818], [1.848, 9.222, 15.262], [0.944, 3.312, 16.646], [7.262, 0.327, 13.854], [2.528, 4.029, 16.037], [3.659, 4.997, 11.582], [8.66, 1.222, 15.222], [9.394, 4.813, 12.766], [6.16, 9.385, 13.919], [6.564, 4.521, 18.957], [5.697, 2.744, 16.098], [8.455, 5.334, 15.549], [4.831, 5.659, 12.938], [2.138, 8.185, 19.29], [3.849, 3.172, 16.966], [0.236, 9.639, 14.356], [10.251, 4.802, 18.334]]}, "structure_after_r2SCAN": {"cell_angstrom": [10.5, 10.5, 28.0], "elements": "O O O Si O Si O Si O O O Si Si O Si O Si O O Si O O O Si Si O O O Si Si O Si O Si O Si O Si O Si O O Si O Si O O O O Si O O O O O O O O O O Si O Si O Si O O O O O Si O O O O O Hf O Hf Hf Hf Hf O O O O Hf O O Hf O O Hf O O Hf O O Hf O O O Hf O O O O Hf O Hf Hf O O O Hf O Hf O Hf O Hf O O Hf O O O O O O O O O O Hf Hf O Hf O Hf O O Hf O Li O O O Mo O Li O Li Li Li O Li O O Mo O", "tags": "00010110010111000001011011011100011010101001101101001010110000110101000111112111221121212222221222112111212122122211121211122221211211212212211211111111111111111", "positions_angstrom": [[5.747, 2.725, 7.464], [1.735, 3.892, 5.495], [0.318, 4.396, 7.642], [6.518, 2.819, 8.875], [6.294, 5.914, 7.324], [4.94, 1.928, 11.342], [2.124, 3.849, 9.644], [0.259, 4.372, 6.014], [9.318, 0.576, 5.233], [8.848, 7.438, 11.579], [5.131, 6.697, 5.228], [10.402, 7.794, 11.479], [0.955, 4.807, 9.065], [1.323, 3.864, 12.089], [8.843, 1.992, 5.894], [10.344, 5.91, 5.611], [7.461, 5.685, 8.426], [9.013, 8.357, 5.873], [1.593, 8.544, 7.597], [6.26, 9.566, 10.781], [6.5, 4.325, 5.273], [5.677, 8.976, 9.411], [7.21, 9.998, 18.208], [5.953, 2.95, 5.875], [1.622, 7.874, 9.059], [6.351, 8.258, 11.759], [3.918, 0.04, 8.46], [10.268, 4.863, 10.196], [0.155, 4.926, 11.799], [4.218, 8.96, 8.767], [9.634, 3.344, 5.404], [9.035, 6.769, 6.075], [1.346, 0.962, 8.266], [2.711, 3.758, 11.201], [5.751, 2.335, 12.694], [6.416, 5.857, 5.694], [0.388, 8.3, 10.021], [2.049, 9.017, 6.115], [7.383, 1.502, 9.176], [10.226, 0.905, 8.297], [7.171, 6.493, 9.8], [4.352, 7.884, 7.567], [3.193, 3.701, 6.223], [1.614, 6.284, 8.895], [7.305, 6.953, 11.352], [0.735, 9.336, 5.257], [3.03, 8.371, 9.744], [6.865, 5.801, 12.363], [9.304, 1.963, 7.463], [7.21, 1.671, 13.113], [8.743, 6.346, 7.648], [9.842, 10.011, 7.57], [3.819, 7.197, 13.379], [4.4, 3.028, 5.31], [7.812, 9.979, 10.632], [3.531, 5.275, 6.704], [5.463, 2.838, 10.092], [3.365, 2.252, 11.427], [7.236, 1.981, 5.558], [2.794, 10.474, 6.222], [9.833, 9.723, 5.97], [7.792, 6.409, 5.12], [8.32, 0.99, 10.39], [8.135, 1.827, 11.748], [3.943, 6.858, 6.33], [9.838, 0.995, 9.859], [7.516, 4.09, 8.743], [2.446, 3.347, 14.65], [2.828, 7.73, 5.517], [3.059, 2.506, 7.345], [2.815, 0.906, 7.575], [5.303, 0.311, 11.222], [2.151, 2.584, 19.204], [3.653, 8.012, 17.205], [0.79, 6.488, 11.933], [0.292, 8.99, 12.534], [0.373, 5.556, 22.482], [10.32, 0.624, 14.497], [7.465, 7.815, 18.688], [0.313, 2.045, 18.589], [2.124, 8.22, 21.377], [7.372, 5.557, 22.482], [6.981, 3.615, 17.274], [0.689, 0.279, 17.966], [7.374, 6.809, 20.898], [8.983, 2.668, 19.294], [9.122, 8.22, 21.38], [5.095, 5.496, 18.019], [7.371, 4.085, 21.094], [5.619, 2.969, 21.384], [0.372, 9.335, 21.094], [9.121, 4.409, 22.909], [7.374, 0.304, 22.488], [7.37, 1.558, 20.906], [7.798, 2.752, 14.188], [0.372, 0.303, 22.488], [5.627, 9.657, 22.909], [2.122, 4.407, 22.911], [7.743, 4.704, 13.848], [2.216, 5.6, 18.588], [7.375, 9.338, 21.09], [8.941, 1.937, 17.052], [0.457, 6.606, 18.804], [7.789, 5.886, 18.148], [5.617, 1.601, 22.86], [5.924, 5.086, 14.79], [2.12, 6.849, 22.849], [3.782, 6.716, 18.796], [5.622, 6.852, 22.852], [3.871, 5.556, 22.48], [3.4, 7.794, 15.082], [3.869, 4.083, 21.092], [9.12, 9.655, 22.912], [9.124, 1.599, 22.86], [3.964, 1.833, 18.646], [0.621, 7.739, 17.195], [5.313, 9.542, 17.245], [2.12, 1.597, 22.862], [8.958, 4.068, 17.188], [5.62, 4.411, 22.906], [1.826, 9.208, 17.625], [6.545, 7.762, 16.808], [5.493, 8.167, 19.227], [2.12, 2.966, 21.386], [0.372, 6.808, 20.896], [3.872, 6.809, 20.896], [2.125, 9.654, 22.907], [2.713, 5.777, 15.791], [9.125, 6.85, 22.854], [9.313, 8.011, 19.294], [9.423, 8.615, 14.999], [0.372, 1.556, 20.904], [3.578, 10.442, 18.1], [5.607, 1.151, 17.212], [9.12, 2.968, 21.385], [6.462, 5.733, 16.597], [3.869, 1.558, 20.904], [5.625, 8.22, 21.377], [5.688, 2.656, 19.303], [3.874, 0.304, 22.487], [3.877, 9.336, 21.093], [4.819, 9.22, 15.304], [7.328, 1.558, 18.383], [0.372, 4.083, 21.094], [2.932, 6.581, 11.891], [1.814, 9.127, 15.241], [0.739, 3.387, 16.812], [7.232, 0.26, 13.801], [2.363, 4.047, 16.17], [3.692, 4.928, 11.592], [8.642, 1.256, 15.27], [9.436, 4.784, 12.793], [6.107, 9.336, 13.902], [6.554, 4.506, 19.02], [5.564, 2.784, 16.187], [8.478, 5.25, 15.615], [4.873, 5.561, 12.978], [2.096, 8.159, 19.304], [3.708, 3.149, 17.02], [0.195, 9.473, 14.322], [10.104, 4.9, 18.507]]}, "run_times": ["melt and quench of 2 cells with the learned potential PET-MAD, 64 runs (161 atoms): 2,026 to 5,312 s each on 4 vCPUs (AMD EPYC, Intel Xeon).", "r²SCAN relaxation, 128 runs (161 atoms): 101 to 1,311 s each on 16 vCPUs (AMD EPYC, Intel Xeon).", "HSE06 single point, 4 runs (161 atoms): 416 to 1,036 s each on 16 vCPUs (AMD EPYC, Intel Xeon)."]}